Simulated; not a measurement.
{"material": "amorphous Al₀.₆P₀.₄O₁.₁₆N₀.₅ on GaN", "family": "amorphous insulators on GaN and silicon carbide", "design": {"channel": "GaN", "host": "Al", "guest": "P", "share": 0.4, "nitrogen": 0.3}, "what": "one periodic stack of amorphous Al₀.₆P₀.₄O₁.₁₆N₀.₅ and GaN(0001), with two interfaces", "formula": "Al29Ga120H18N146O61P19", "method": "Quenched from the melt with the learned potential PET-MAD, and partly relaxed in r²SCAN with the channel's inner planes held. The barriers use this stack's line-up, HSE06 edges for the channel, and dielectric-dependent PBE0 edges for the vibrating glass. The channel is two mirrored halves, whose backs are capped with hydrogen and face each other across a gap.", "check_against_measurements": {"summary": "Barriers for holes were compared with 18 photoemission values from three groups, mostly of simple oxides on GaN. A change of insulator within one group's values was 0.63 eV off, against 1.03 eV for predicting no change, but among the metal oxides alone it was hardly better than predicting no change. Barriers for electrons failed the same check (1.6 eV off, no better than no change), and oxynitrides, the interface's own dipole and the other properties are unchecked.", "properties": {"barrier for holes": {"bar": "missed, with an error in a change of 0.63 eV, where 0.5 was allowed and predicting no change gives 1.03", "least_change_taken_as_resolved": "0.65 eV"}}, "failed": {"barrier for electrons": "an error in a change of 1.63 eV, against a bar of 0.50 and 1.60 for predicting no change"}}, "known_limit": "Against 12 measured cases on GaN and SiC, ten of this method's conduction edges were within about 0.8 eV, as often high as low. MgO's was about 3 eV too low, and that of an oxide of Al and Ti 1.5 eV too high. So a change in the barrier for electrons between insulators was no better than predicting none.", "caveats": ["By our own rule, a cell is partly crystallised if its cations' strongest Bragg peak is over half a perfect crystal's. Glassy ones have 0.15 to 0.4 of it, and some lie between.", "The hybrid's gaps of these glasses can miss those of real films by about 2 eV either way. Silica's is 9.9 eV against a measured 8.9 (Afanas'ev and Stesmans, 2000), and MgO's barriers on GaN are 2.3 eV for holes and 0.1 for electrons, against a measured 1.2 and 2.8 (Supardan and colleagues, 2019)."], "against_photoemission": "This very pair wasn't compared. In the check's Al₂O₃ on GaN, the insulator's conduction edge over the channel's valence edge is 0.13 eV above the median of 3 series of measurements (whose values span 0.8 eV), and the barrier for holes is within 0.1 eV of the median of 2 series of measurements (whose values span 0.8 eV). In the check's Al₀.₆₄Ti₀.₃₆O₁.₆₈ on GaN, the insulator's conduction edge over the channel's valence edge is 1.55 eV above one group's measured value, and the barrier for holes is 0.66 eV above one group's measured value. Nitrogen moves the valence edge, and this design may miss by another amount.", "quench_ps": 13.8, "partly_crystallised": false, "strongest_bragg_peak_of_the_cations": 0.216, "barriers_ev": {"electrons": 3.031, "holes": 0.56}, "r2scan_gap_at_one_k_point_ev": 1.338, "largest_force_left_ev_angstrom": 0.103, "structure_from_learned_potential": {"lattice_angstrom": [[9.567, 5.524, 0.0], [-9.567, 5.524, 0.0], [0.0, 0.0, 47.033]], "sites_fractional": [["Ga", 0.0058, 0.505, 0.5938], ["Ga", 0.1666, 0.8353, 0.5945], ["Ga", 0.0036, 0.005, 0.5974], ["Ga", 0.1642, 0.3364, 0.5974], ["Ga", 0.339, 0.6755, 0.5959], ["Ga", 0.3363, 0.1648, 0.595], ["Ga", 0.5061, 0.5187, 0.5987], ["Ga", 0.6546, 0.8186, 0.6024], ["Ga", 0.4965, 0.992, 0.5987], ["Ga", 0.6694, 0.3356, 0.5904], ["Ga", 0.8371, 0.6724, 0.5987], ["Ga", 0.8339, 0.1656, 0.5935], ["N", 0.1671, 0.6702, 0.5807], ["N", 0.3379, 1.0, 0.5823], ["N", 0.1729, 0.1729, 0.5836], ["N", 0.3306, 0.5014, 0.5838], ["N", 0.5095, 0.8386, 0.5825], ["N", 0.5018, 0.3408, 0.5861], ["N", 0.675, 0.6712, 0.582], ["N", 0.8332, 0.9967, 0.5846], ["N", 0.6639, 0.1651, 0.5827], ["N", 0.8357, 0.5025, 0.5832], ["N", 0.001, 0.8386, 0.5828], ["N", 0.999, 0.3335, 0.5819], ["Ga", 0.1676, 0.6677, 0.5403], ["Ga", 0.3343, 0.9989, 0.541], ["Ga", 0.1663, 0.1671, 0.5416], ["Ga", 0.3328, 0.5003, 0.542], ["Ga", 0.5027, 0.8343, 0.5417], ["Ga", 0.4989, 0.3354, 0.5413], ["Ga", 0.6684, 0.6688, 0.5417], ["Ga", 0.8323, 0.9968, 0.5425], ["Ga", 0.6656, 0.1644, 0.5406], ["Ga", 0.8353, 0.5028, 0.5408], ["Ga", 0.9993, 0.8338, 0.5416], ["Ga", 0.0004, 0.3334, 0.5407], ["N", 0.0, 0.5, 0.5277], ["N", 0.1667, 0.8333, 0.5277], ["N", 0.0, 0.0, 0.5277], ["N", 0.1667, 0.3333, 0.5277], ["N", 0.3333, 0.6667, 0.5277], ["N", 0.3333, 0.1667, 0.5277], ["N", 0.5, 0.5, 0.5277], ["N", 0.6667, 0.8333, 0.5277], ["N", 0.5, 0.0, 0.5277], ["N", 0.6667, 0.3333, 0.5277], ["N", 0.8333, 0.6667, 0.5277], ["N", 0.8333, 0.1667, 0.5277], ["Ga", 0.0, 0.5, 0.4861], ["Ga", 0.1667, 0.8333, 0.4861], ["Ga", 0.0, 0.0, 0.4861], ["Ga", 0.1667, 0.3333, 0.4861], ["Ga", 0.3333, 0.6667, 0.4861], ["Ga", 0.3333, 0.1667, 0.4861], ["Ga", 0.5, 0.5, 0.4861], ["Ga", 0.6667, 0.8333, 0.4861], ["Ga", 0.5, 0.0, 0.4861], ["Ga", 0.6667, 0.3333, 0.4861], ["Ga", 0.8333, 0.6667, 0.4861], ["Ga", 0.8333, 0.1667, 0.4861], ["N", 0.1667, 0.6667, 0.4725], ["N", 0.3333, 1.0, 0.4725], ["N", 0.1667, 0.1667, 0.4725], ["N", 0.3333, 0.5, 0.4725], ["N", 0.5, 0.8333, 0.4725], ["N", 0.5, 0.3333, 0.4725], ["N", 0.6667, 0.6667, 0.4725], ["N", 0.8333, 1.0, 0.4725], ["N", 0.6667, 0.1667, 0.4725], ["N", 0.8333, 0.5, 0.4725], ["N", 0.0, 0.8333, 0.4725], ["N", 1.0, 0.3333, 0.4725], ["Ga", 0.1667, 0.6667, 0.4309], ["Ga", 0.3333, 1.0, 0.4309], ["Ga", 0.1667, 0.1667, 0.4309], ["Ga", 0.3333, 0.5, 0.4309], ["Ga", 0.5, 0.8333, 0.4309], ["Ga", 0.5, 0.3333, 0.4309], ["Ga", 0.6667, 0.6667, 0.4309], ["Ga", 0.8333, 1.0, 0.4309], ["Ga", 0.6667, 0.1667, 0.4309], ["Ga", 0.8333, 0.5, 0.4309], ["Ga", 0.0, 0.8333, 0.4309], ["Ga", 1.0, 0.3333, 0.4309], ["N", 0.0, 0.5, 0.4173], ["N", 0.1667, 0.8333, 0.4173], ["N", 0.0, 0.0, 0.4173], ["N", 0.1667, 0.3333, 0.4173], ["N", 0.3333, 0.6667, 0.4173], ["N", 0.3333, 0.1667, 0.4173], ["N", 0.5, 0.5, 0.4173], ["N", 0.6667, 0.8333, 0.4173], ["N", 0.5, 0.0, 0.4173], ["N", 0.6667, 0.3333, 0.4173], ["N", 0.8333, 0.6667, 0.4173], ["N", 0.8333, 0.1667, 0.4173], ["Ga", 0.0, 0.5, 0.3757], ["Ga", 0.1667, 0.8333, 0.3757], ["Ga", 0.0, 0.0, 0.3757], ["Ga", 0.1667, 0.3333, 0.3757], ["Ga", 0.3333, 0.6667, 0.3757], ["Ga", 0.3333, 0.1667, 0.3757], ["Ga", 0.5, 0.5, 0.3757], ["Ga", 0.6667, 0.8333, 0.3757], ["Ga", 0.5, 0.0, 0.3757], ["Ga", 0.6667, 0.3333, 0.3757], ["Ga", 0.8333, 0.6667, 0.3757], ["Ga", 0.8333, 0.1667, 0.3757], ["N", 0.1667, 0.6667, 0.3621], ["N", 0.3333, 1.0, 0.3621], ["N", 0.1667, 0.1667, 0.3621], ["N", 0.3333, 0.5, 0.3621], ["N", 0.5, 0.8333, 0.3621], ["N", 0.5, 0.3333, 0.3621], ["N", 0.6667, 0.6667, 0.3621], ["N", 0.8333, 1.0, 0.3621], ["N", 0.6667, 0.1667, 0.3621], ["N", 0.8333, 0.5, 0.3621], ["N", 0.0, 0.8333, 0.3621], ["N", 1.0, 0.3333, 0.3621], ["H", 0.3333, 1.0, 0.3404], ["H", 0.1667, 0.1667, 0.3404], ["H", 0.3333, 0.5, 0.3404], ["H", 0.5, 0.8333, 0.3404], ["H", 0.6667, 0.6667, 0.3404], ["H", 0.6667, 0.1667, 0.3404], ["H", 0.8333, 0.5, 0.3404], ["H", 0.0, 0.8333, 0.3404], ["H", 1.0, 0.3333, 0.3404], ["Ga", 0.0045, 0.5, 0.9978], ["Ga", 0.1643, 0.8353, 0.0013], ["Ga", 0.0001, 0.005, 0.9997], ["Ga", 0.1755, 0.341, 0.998], ["Ga", 0.3358, 0.6746, 0.9991], ["Ga", 0.331, 0.1634, 0.001], ["Ga", 0.5028, 0.5082, 0.0031], ["Ga", 0.6744, 0.8336, 0.9993], ["Ga", 0.5005, 0.9952, 0.0002], ["Ga", 0.6635, 0.3287, 0.9975], ["Ga", 0.8318, 0.6613, 0.0032], ["Ga", 0.831, 0.1666, 0.003], ["N", 0.1649, 0.6686, 0.0138], ["N", 0.3353, 0.9982, 0.0141], ["N", 0.1698, 0.1725, 0.0138], ["N", 0.3354, 0.5075, 0.0141], ["N", 0.5076, 0.8336, 0.0138], ["N", 0.5004, 0.3354, 0.012], ["N", 0.6692, 0.6679, 0.0162], ["N", 0.8353, 0.0026, 0.0141], ["N", 0.664, 0.1662, 0.0142], ["N", 0.8336, 0.4914, 0.0128], ["N", 0.9963, 0.8347, 0.014], ["N", 0.0032, 0.3328, 0.0125], ["Ga", 0.1663, 0.6666, 0.055], ["Ga", 0.3339, 0.9993, 0.0555], ["Ga", 0.167, 0.168, 0.0551], ["Ga", 0.3329, 0.5011, 0.0553], ["Ga", 0.5012, 0.8329, 0.055], ["Ga", 0.5007, 0.3334, 0.0548], ["Ga", 0.667, 0.6676, 0.0565], ["Ga", 0.8334, 0.9995, 0.0555], ["Ga", 0.6658, 0.1666, 0.0555], ["Ga", 0.8336, 0.4975, 0.0547], ["Ga", 0.9996, 0.834, 0.0555], ["Ga", 0.0015, 0.3342, 0.0546], ["N", 0.0, 0.5, 0.0688], ["N", 0.1667, 0.8333, 0.0688], ["N", 0.0, 0.0, 0.0688], ["N", 0.1667, 0.3333, 0.0688], ["N", 0.3333, 0.6667, 0.0688], ["N", 0.3333, 0.1667, 0.0688], ["N", 0.5, 0.5, 0.0688], ["N", 0.6667, 0.8333, 0.0688], ["N", 0.5, 0.0, 0.0688], ["N", 0.6667, 0.3333, 0.0688], ["N", 0.8333, 0.6667, 0.0688], ["N", 0.8333, 0.1667, 0.0688], ["Ga", 0.0, 0.5, 0.1104], ["Ga", 0.1667, 0.8333, 0.1104], ["Ga", 0.0, 0.0, 0.1104], ["Ga", 0.1667, 0.3333, 0.1104], ["Ga", 0.3333, 0.6667, 0.1104], ["Ga", 0.3333, 0.1667, 0.1104], ["Ga", 0.5, 0.5, 0.1104], ["Ga", 0.6667, 0.8333, 0.1104], ["Ga", 0.5, 0.0, 0.1104], ["Ga", 0.6667, 0.3333, 0.1104], ["Ga", 0.8333, 0.6667, 0.1104], ["Ga", 0.8333, 0.1667, 0.1104], ["N", 0.1667, 0.6667, 0.1241], ["N", 0.3333, 1.0, 0.1241], ["N", 0.1667, 0.1667, 0.1241], ["N", 0.3333, 0.5, 0.1241], ["N", 0.5, 0.8333, 0.1241], ["N", 0.5, 0.3333, 0.1241], ["N", 0.6667, 0.6667, 0.1241], ["N", 0.8333, 1.0, 0.1241], ["N", 0.6667, 0.1667, 0.1241], ["N", 0.8333, 0.5, 0.1241], ["N", 0.0, 0.8333, 0.1241], ["N", 1.0, 0.3333, 0.1241], ["Ga", 0.1667, 0.6667, 0.1657], ["Ga", 0.3333, 1.0, 0.1657], ["Ga", 0.1667, 0.1667, 0.1657], ["Ga", 0.3333, 0.5, 0.1657], ["Ga", 0.5, 0.8333, 0.1657], ["Ga", 0.5, 0.3333, 0.1657], ["Ga", 0.6667, 0.6667, 0.1657], ["Ga", 0.8333, 1.0, 0.1657], ["Ga", 0.6667, 0.1667, 0.1657], ["Ga", 0.8333, 0.5, 0.1657], ["Ga", 0.0, 0.8333, 0.1657], ["Ga", 1.0, 0.3333, 0.1657], ["N", 0.0, 0.5, 0.1793], ["N", 0.1667, 0.8333, 0.1793], ["N", 0.0, 0.0, 0.1793], ["N", 0.1667, 0.3333, 0.1793], ["N", 0.3333, 0.6667, 0.1793], ["N", 0.3333, 0.1667, 0.1793], ["N", 0.5, 0.5, 0.1793], ["N", 0.6667, 0.8333, 0.1793], ["N", 0.5, 0.0, 0.1793], ["N", 0.6667, 0.3333, 0.1793], ["N", 0.8333, 0.6667, 0.1793], ["N", 0.8333, 0.1667, 0.1793], ["Ga", 0.0, 0.5, 0.2209], ["Ga", 0.1667, 0.8333, 0.2209], ["Ga", 0.0, 0.0, 0.2209], ["Ga", 0.1667, 0.3333, 0.2209], ["Ga", 0.3333, 0.6667, 0.2209], ["Ga", 0.3333, 0.1667, 0.2209], ["Ga", 0.5, 0.5, 0.2209], ["Ga", 0.6667, 0.8333, 0.2209], ["Ga", 0.5, 0.0, 0.2209], ["Ga", 0.6667, 0.3333, 0.2209], ["Ga", 0.8333, 0.6667, 0.2209], ["Ga", 0.8333, 0.1667, 0.2209], ["N", 0.1667, 0.6667, 0.2345], ["N", 0.3333, 1.0, 0.2345], ["N", 0.1667, 0.1667, 0.2345], ["N", 0.3333, 0.5, 0.2345], ["N", 0.5, 0.8333, 0.2345], ["N", 0.5, 0.3333, 0.2345], ["N", 0.6667, 0.6667, 0.2345], ["N", 0.8333, 1.0, 0.2345], ["N", 0.6667, 0.1667, 0.2345], ["N", 0.8333, 0.5, 0.2345], ["N", 0.0, 0.8333, 0.2345], ["N", 1.0, 0.3333, 0.2345], ["H", 0.3333, 1.0, 0.2562], ["H", 0.1667, 0.1667, 0.2562], ["H", 0.3333, 0.5, 0.2562], ["H", 0.5, 0.8333, 0.2562], ["H", 0.6667, 0.6667, 0.2562], ["H", 0.6667, 0.1667, 0.2562], ["H", 0.8333, 0.5, 0.2562], ["H", 0.0, 0.8333, 0.2562], ["H", 1.0, 0.3333, 0.2562], ["P", 0.4589, 0.2144, 0.9418], ["Al", 0.5506, 0.2776, 0.7355], ["N", 0.1101, 0.1051, 0.8652], ["O", 0.5005, 0.2342, 0.6739], ["O", 0.333, 0.6552, 0.8727], ["O", 0.1276, 0.3346, 0.8155], ["Al", 0.0818, 0.9951, 0.7061], ["Al", 0.5398, 0.8784, 0.8247], ["O", 0.8075, 0.1484, 0.7291], ["O", 0.5225, 0.5622, 0.9628], ["O", 0.1784, 0.9178, 0.8002], ["O", 0.1544, 0.3999, 0.8703], ["N", 0.71, 0.3347, 0.7156], ["O", 0.8272, 0.1965, 0.6347], ["Al", 0.7609, 0.6408, 0.8843], ["O", 0.1321, 0.8583, 0.9621], ["Al", 0.8336, 0.0659, 0.8152], ["P", 0.1484, 0.0016, 0.9487], ["N", 0.0408, 0.5125, 0.9585], ["O", 0.6911, 0.1346, 0.9153], ["O", 0.3182, 0.381, 0.7814], ["Al", 0.8413, 0.7861, 0.8373], ["Al", 0.3852, 0.2966, 0.69], ["O", 0.1999, 0.6393, 0.6778], ["N", 0.1421, 0.9811, 0.9157], ["O", 0.8109, 0.5819, 0.7769], ["N", 0.1692, 0.5391, 0.9152], ["O", 0.744, 0.4094, 0.8258], ["O", 0.7974, 0.1437, 0.9622], ["O", 0.9382, 0.1416, 0.7853], ["O", 0.6755, 0.6838, 0.6778], ["N", 0.8544, 0.9978, 0.9049], ["O", 0.979, 0.4765, 0.7176], ["N", 0.2091, 0.1477, 0.6817], ["Al", 0.2992, 0.9867, 0.9005], ["O", 0.1645, 0.1173, 0.7738], ["Al", 0.9778, 0.359, 0.6528], ["O", 0.4558, 0.6887, 0.6794], ["O", 0.6287, 0.6245, 0.7552], ["N", 0.6682, 0.6629, 0.8541], ["Al", 0.1512, 0.9707, 0.6548], ["O", 0.4985, 0.0926, 0.7276], ["Al", 0.3796, 0.4463, 0.939], ["O", 0.1142, 0.3189, 0.6364], ["P", 0.864, 0.5208, 0.8439], ["N", 0.2169, 0.3993, 0.9588], ["O", 0.0145, 0.859, 0.6792], ["P", 0.435, 0.0973, 0.6571], ["Al", 0.0036, 0.9685, 0.8909], ["O", 0.3573, 0.4801, 0.9036], ["O", 0.913, 0.8051, 0.8749], ["N", 0.7258, 0.8149, 0.9616], ["O", 0.8372, 0.6597, 0.6362], ["N", 0.0054, 0.266, 0.6864], ["Al", 0.6637, 0.1546, 0.7113], ["O", 0.4142, 0.47, 0.8435], ["O", 0.9827, 0.4847, 0.8439], ["Al", 0.0238, 0.3494, 0.844], ["Al", 0.734, 0.4049, 0.7883], ["Al", 0.9279, 0.1083, 0.9377], ["O", 0.3805, 0.8769, 0.8135], ["O", 0.8043, 0.7885, 0.7974], ["Al", 0.4871, 0.4476, 0.7658], ["N", 0.3259, 0.8452, 0.915], ["N", 0.2805, 0.177, 0.8225], ["P", 0.8775, 0.1156, 0.7009], ["P", 0.2325, 0.0924, 0.8537], ["N", 0.9252, 0.0125, 0.7078], ["Al", 0.1803, 0.6819, 0.9385], ["Al", 0.1249, 0.264, 0.7788], ["P", 0.533, 0.6133, 0.6632], ["O", 0.7681, 0.5958, 0.9662], ["N", 0.3314, 0.7341, 0.9619], ["Al", 0.8861, 0.2324, 0.7619], ["O", 0.5852, 0.9259, 0.8625], ["P", 0.2542, 0.5179, 0.8895], ["O", 0.6842, 0.9381, 0.636], ["Al", 0.2963, 0.3577, 0.8196], ["P", 0.6611, 0.1345, 0.9458], ["P", 0.1015, 0.4249, 0.9415], ["P", 0.7178, 0.6464, 0.7828], ["Al", 0.3291, 0.932, 0.7249], ["O", 0.373, 0.8037, 0.7125], ["N", 0.5522, 0.074, 0.64], ["O", 0.4689, 0.353, 0.9352], ["N", 0.7223, 0.0772, 0.6831], ["P", 0.3202, 0.9181, 0.7896], ["N", 0.5853, 0.5412, 0.8031], ["O", 0.501, 0.7055, 0.8222], ["N", 0.6124, 0.25, 0.9578], ["N", 0.6978, 0.667, 0.9183], ["P", 0.2462, 0.0841, 0.7945], ["O", 0.4412, 0.4564, 0.6711], ["Al", 0.1792, 0.6941, 0.6441], ["O", 0.9152, 0.6671, 0.8315], ["O", 0.8508, 0.5902, 0.6968], ["P", 0.4397, 0.8489, 0.9402], ["N", 0.5306, 0.9904, 0.9593], ["O", 0.4368, 0.34, 0.7263], ["O", 0.1398, 0.8256, 0.634], ["O", 0.6658, 0.0037, 0.8043], ["O", 0.8082, 0.3123, 0.7763], ["O", 0.8109, 0.516, 0.8747], ["O", 0.0676, 0.3259, 0.7497], ["O", 0.8575, 0.3963, 0.6707], ["P", 0.6873, 0.6589, 0.9517], ["O", 0.9999, 0.2825, 0.9278], ["P", 0.5483, 0.5997, 0.8317], ["Al", 0.0904, 0.4075, 0.7165], ["O", 0.386, 0.085, 0.7841], ["Al", 0.7075, 0.842, 0.9223], ["N", 0.535, 0.6391, 0.63], ["O", 0.1906, 0.9603, 0.7269], ["O", 0.8703, 0.1829, 0.8471], ["O", 0.335, 0.1055, 0.634], ["N", 0.0319, 0.0404, 0.9596], ["Al", 0.4498, 0.8196, 0.8871], ["Al", 0.8479, 0.7065, 0.6713], ["Al", 0.7832, 0.0269, 0.8694], ["O", 0.0492, 0.521, 0.6323], ["O", 0.0479, 0.0388, 0.6362], ["O", 0.8354, 0.9478, 0.8409], ["N", 0.5362, 0.8189, 0.9195], ["O", 0.5686, 0.3402, 0.7702], ["N", 0.3094, 0.0154, 0.8626], ["N", 0.3135, 0.1237, 0.9608], ["Al", 0.0954, 0.1867, 0.6607], ["O", 0.4469, 0.137, 0.9146], ["O", 0.3115, 0.8526, 0.7616], ["P", 0.3257, 0.6689, 0.6964], ["P", 0.6924, 0.0656, 0.6495], ["P", 0.8473, 0.4519, 0.7004], ["O", 0.3406, 0.7614, 0.6285], ["O", 0.3321, 0.9732, 0.6751], ["O", 0.2703, 0.5359, 0.7147]]}, "structure_after_r2scan": {"lattice_angstrom": [[9.567, 5.524, 0.0], [-9.567, 5.524, 0.0], [0.0, 0.0, 47.033]], "sites_fractional": [["Ga", 0.0039, 0.5022, 0.594], ["Ga", 0.1645, 0.8327, 0.5945], ["Ga", 0.0015, 0.0022, 0.5978], ["Ga", 0.162, 0.3333, 0.5978], ["Ga", 0.3366, 0.6725, 0.5963], ["Ga", 0.3341, 0.1629, 0.5949], ["Ga", 0.504, 0.5163, 0.599], ["Ga", 0.6504, 0.8145, 0.6027], ["Ga", 0.4956, 0.9919, 0.5984], ["Ga", 0.668, 0.3342, 0.5907], ["Ga", 0.8346, 0.67, 0.5988], ["Ga", 0.8322, 0.1635, 0.5936], ["N", 0.1652, 0.6679, 0.5807], ["N", 0.3361, 0.9981, 0.5822], ["N", 0.1707, 0.1705, 0.5836], ["N", 0.3284, 0.499, 0.5839], ["N", 0.5066, 0.8364, 0.5826], ["N", 0.5001, 0.3389, 0.5857], ["N", 0.6724, 0.6691, 0.5821], ["N", 0.8318, 0.9951, 0.5847], ["N", 0.6631, 0.164, 0.5825], ["N", 0.8347, 0.5011, 0.5831], ["N", 0.9992, 0.8366, 0.5828], ["N", 0.9974, 0.3314, 0.582], ["Ga", 0.1674, 0.6674, 0.5405], ["Ga", 0.3341, 0.9986, 0.541], ["Ga", 0.166, 0.167, 0.5418], ["Ga", 0.3322, 0.4999, 0.5422], ["Ga", 0.5024, 0.834, 0.5419], ["Ga", 0.4987, 0.3354, 0.5414], ["Ga", 0.6683, 0.6687, 0.5419], ["Ga", 0.8323, 0.9966, 0.5427], ["Ga", 0.6657, 0.1644, 0.5407], ["Ga", 0.8352, 0.5028, 0.541], ["Ga", 0.999, 0.8337, 0.5417], ["Ga", 0.0004, 0.3332, 0.5408], ["N", 0.0, 0.5, 0.5277], ["N", 0.1667, 0.8333, 0.5277], ["N", 0.0, 0.0, 0.5277], ["N", 0.1667, 0.3333, 0.5277], ["N", 0.3333, 0.6667, 0.5277], ["N", 0.3333, 0.1667, 0.5277], ["N", 0.5, 0.5, 0.5277], ["N", 0.6667, 0.8333, 0.5277], ["N", 0.5, 0.0, 0.5277], ["N", 0.6667, 0.3333, 0.5277], ["N", 0.8333, 0.6667, 0.5277], ["N", 0.8333, 0.1667, 0.5277], ["Ga", 0.0, 0.5, 0.4861], ["Ga", 0.1667, 0.8333, 0.4861], ["Ga", 0.0, 0.0, 0.4861], ["Ga", 0.1667, 0.3333, 0.4861], ["Ga", 0.3333, 0.6667, 0.4861], ["Ga", 0.3333, 0.1667, 0.4861], ["Ga", 0.5, 0.5, 0.4861], ["Ga", 0.6667, 0.8333, 0.4861], ["Ga", 0.5, 0.0, 0.4861], ["Ga", 0.6667, 0.3333, 0.4861], ["Ga", 0.8333, 0.6667, 0.4861], ["Ga", 0.8333, 0.1667, 0.4861], ["N", 0.1667, 0.6667, 0.4725], ["N", 0.3333, 1.0, 0.4725], ["N", 0.1667, 0.1667, 0.4725], ["N", 0.3333, 0.5, 0.4725], ["N", 0.5, 0.8333, 0.4725], ["N", 0.5, 0.3333, 0.4725], ["N", 0.6667, 0.6667, 0.4725], ["N", 0.8333, 1.0, 0.4725], ["N", 0.6667, 0.1667, 0.4725], ["N", 0.8333, 0.5, 0.4725], ["N", 0.0, 0.8333, 0.4725], ["N", 1.0, 0.3333, 0.4725], ["Ga", 0.1667, 0.6667, 0.4309], ["Ga", 0.3333, 1.0, 0.4309], ["Ga", 0.1667, 0.1667, 0.4309], ["Ga", 0.3333, 0.5, 0.4309], ["Ga", 0.5, 0.8333, 0.4309], ["Ga", 0.5, 0.3333, 0.4309], ["Ga", 0.6667, 0.6667, 0.4309], ["Ga", 0.8333, 1.0, 0.4309], ["Ga", 0.6667, 0.1667, 0.4309], ["Ga", 0.8333, 0.5, 0.4309], ["Ga", 0.0, 0.8333, 0.4309], ["Ga", 1.0, 0.3333, 0.4309], ["N", 0.0, 0.5, 0.4173], ["N", 0.1667, 0.8333, 0.4173], ["N", 0.0, 0.0, 0.4173], ["N", 0.1667, 0.3333, 0.4173], ["N", 0.3333, 0.6667, 0.4173], ["N", 0.3333, 0.1667, 0.4173], ["N", 0.5, 0.5, 0.4173], ["N", 0.6667, 0.8333, 0.4173], ["N", 0.5, 0.0, 0.4173], ["N", 0.6667, 0.3333, 0.4173], ["N", 0.8333, 0.6667, 0.4173], ["N", 0.8333, 0.1667, 0.4173], ["Ga", 0.0, 0.5, 0.3757], ["Ga", 0.1667, 0.8333, 0.3757], ["Ga", 0.0, 0.0, 0.3757], ["Ga", 0.1667, 0.3333, 0.3757], ["Ga", 0.3333, 0.6667, 0.3757], ["Ga", 0.3333, 0.1667, 0.3757], ["Ga", 0.5, 0.5, 0.3757], ["Ga", 0.6667, 0.8333, 0.3757], ["Ga", 0.5, 0.0, 0.3757], ["Ga", 0.6667, 0.3333, 0.3757], ["Ga", 0.8333, 0.6667, 0.3757], ["Ga", 0.8333, 0.1667, 0.3757], ["N", 0.1667, 0.6667, 0.3621], ["N", 0.3333, 1.0, 0.3621], ["N", 0.1667, 0.1667, 0.3621], ["N", 0.3333, 0.5, 0.3621], ["N", 0.5, 0.8333, 0.3621], ["N", 0.5, 0.3333, 0.3621], ["N", 0.6667, 0.6667, 0.3621], ["N", 0.8333, 1.0, 0.3621], ["N", 0.6667, 0.1667, 0.3621], ["N", 0.8333, 0.5, 0.3621], ["N", 0.0, 0.8333, 0.3621], ["N", 1.0, 0.3333, 0.3621], ["H", 0.3333, 1.0, 0.3404], ["H", 0.1667, 0.1667, 0.3404], ["H", 0.3333, 0.5, 0.3404], ["H", 0.5, 0.8333, 0.3404], ["H", 0.6667, 0.6667, 0.3404], ["H", 0.6667, 0.1667, 0.3404], ["H", 0.8333, 0.5, 0.3404], ["H", 0.0, 0.8333, 0.3404], ["H", 1.0, 0.3333, 0.3404], ["Ga", 0.0046, 0.5003, 0.9976], ["Ga", 0.1639, 0.8359, 0.0011], ["Ga", 0.9991, 0.0049, 0.9995], ["Ga", 0.1748, 0.3407, 0.9976], ["Ga", 0.3348, 0.6751, 0.999], ["Ga", 0.3303, 0.1633, 0.0008], ["Ga", 0.5019, 0.508, 0.0031], ["Ga", 0.6736, 0.8329, 0.9991], ["Ga", 0.4997, 0.995, 0.9999], ["Ga", 0.6624, 0.3287, 0.9973], ["Ga", 0.8314, 0.661, 0.003], ["Ga", 0.8301, 0.1667, 0.0029], ["N", 0.1644, 0.6693, 0.0138], ["N", 0.335, 0.9984, 0.014], ["N", 0.1693, 0.1721, 0.0137], ["N", 0.3347, 0.5074, 0.0139], ["N", 0.5071, 0.8339, 0.0137], ["N", 0.4996, 0.3352, 0.012], ["N", 0.6688, 0.6676, 0.016], ["N", 0.8343, 0.0024, 0.014], ["N", 0.6631, 0.1662, 0.0141], ["N", 0.8332, 0.4914, 0.0126], ["N", 0.9956, 0.8346, 0.0139], ["N", 0.0029, 0.3326, 0.0124], ["Ga", 0.1662, 0.6668, 0.0549], ["Ga", 0.3338, 0.9993, 0.0554], ["Ga", 0.1669, 0.1682, 0.0549], ["Ga", 0.3326, 0.5011, 0.0551], ["Ga", 0.5011, 0.833, 0.0548], ["Ga", 0.5005, 0.3334, 0.0547], ["Ga", 0.667, 0.6676, 0.0564], ["Ga", 0.8333, 0.9995, 0.0553], ["Ga", 0.6656, 0.1666, 0.0553], ["Ga", 0.8336, 0.4975, 0.0546], ["Ga", 0.9995, 0.834, 0.0554], ["Ga", 0.0016, 0.3341, 0.0545], ["N", 0.0, 0.5, 0.0688], ["N", 0.1667, 0.8333, 0.0688], ["N", 0.0, 0.0, 0.0688], ["N", 0.1667, 0.3333, 0.0688], ["N", 0.3333, 0.6667, 0.0688], ["N", 0.3333, 0.1667, 0.0688], ["N", 0.5, 0.5, 0.0688], ["N", 0.6667, 0.8333, 0.0688], ["N", 0.5, 0.0, 0.0688], ["N", 0.6667, 0.3333, 0.0688], ["N", 0.8333, 0.6667, 0.0688], ["N", 0.8333, 0.1667, 0.0688], ["Ga", 0.0, 0.5, 0.1104], ["Ga", 0.1667, 0.8333, 0.1104], ["Ga", 0.0, 0.0, 0.1104], ["Ga", 0.1667, 0.3333, 0.1104], ["Ga", 0.3333, 0.6667, 0.1104], ["Ga", 0.3333, 0.1667, 0.1104], ["Ga", 0.5, 0.5, 0.1104], ["Ga", 0.6667, 0.8333, 0.1104], ["Ga", 0.5, 0.0, 0.1104], ["Ga", 0.6667, 0.3333, 0.1104], ["Ga", 0.8333, 0.6667, 0.1104], ["Ga", 0.8333, 0.1667, 0.1104], ["N", 0.1667, 0.6667, 0.1241], ["N", 0.3333, 1.0, 0.1241], ["N", 0.1667, 0.1667, 0.1241], ["N", 0.3333, 0.5, 0.1241], ["N", 0.5, 0.8333, 0.1241], ["N", 0.5, 0.3333, 0.1241], ["N", 0.6667, 0.6667, 0.1241], ["N", 0.8333, 1.0, 0.1241], ["N", 0.6667, 0.1667, 0.1241], ["N", 0.8333, 0.5, 0.1241], ["N", 0.0, 0.8333, 0.1241], ["N", 1.0, 0.3333, 0.1241], ["Ga", 0.1667, 0.6667, 0.1657], ["Ga", 0.3333, 1.0, 0.1657], ["Ga", 0.1667, 0.1667, 0.1657], ["Ga", 0.3333, 0.5, 0.1657], ["Ga", 0.5, 0.8333, 0.1657], ["Ga", 0.5, 0.3333, 0.1657], ["Ga", 0.6667, 0.6667, 0.1657], ["Ga", 0.8333, 1.0, 0.1657], ["Ga", 0.6667, 0.1667, 0.1657], ["Ga", 0.8333, 0.5, 0.1657], ["Ga", 0.0, 0.8333, 0.1657], ["Ga", 1.0, 0.3333, 0.1657], ["N", 0.0, 0.5, 0.1793], ["N", 0.1667, 0.8333, 0.1793], ["N", 0.0, 0.0, 0.1793], ["N", 0.1667, 0.3333, 0.1793], ["N", 0.3333, 0.6667, 0.1793], ["N", 0.3333, 0.1667, 0.1793], ["N", 0.5, 0.5, 0.1793], ["N", 0.6667, 0.8333, 0.1793], ["N", 0.5, 0.0, 0.1793], ["N", 0.6667, 0.3333, 0.1793], ["N", 0.8333, 0.6667, 0.1793], ["N", 0.8333, 0.1667, 0.1793], ["Ga", 0.0, 0.5, 0.2209], ["Ga", 0.1667, 0.8333, 0.2209], ["Ga", 0.0, 0.0, 0.2209], ["Ga", 0.1667, 0.3333, 0.2209], ["Ga", 0.3333, 0.6667, 0.2209], ["Ga", 0.3333, 0.1667, 0.2209], ["Ga", 0.5, 0.5, 0.2209], ["Ga", 0.6667, 0.8333, 0.2209], ["Ga", 0.5, 0.0, 0.2209], ["Ga", 0.6667, 0.3333, 0.2209], ["Ga", 0.8333, 0.6667, 0.2209], ["Ga", 0.8333, 0.1667, 0.2209], ["N", 0.1667, 0.6667, 0.2345], ["N", 0.3333, 1.0, 0.2345], ["N", 0.1667, 0.1667, 0.2345], ["N", 0.3333, 0.5, 0.2345], ["N", 0.5, 0.8333, 0.2345], ["N", 0.5, 0.3333, 0.2345], ["N", 0.6667, 0.6667, 0.2345], ["N", 0.8333, 1.0, 0.2345], ["N", 0.6667, 0.1667, 0.2345], ["N", 0.8333, 0.5, 0.2345], ["N", 0.0, 0.8333, 0.2345], ["N", 1.0, 0.3333, 0.2345], ["H", 0.3333, 1.0, 0.2562], ["H", 0.1667, 0.1667, 0.2562], ["H", 0.3333, 0.5, 0.2562], ["H", 0.5, 0.8333, 0.2562], ["H", 0.6667, 0.6667, 0.2562], ["H", 0.6667, 0.1667, 0.2562], ["H", 0.8333, 0.5, 0.2562], ["H", 0.0, 0.8333, 0.2562], ["H", 1.0, 0.3333, 0.2562], ["P", 0.4562, 0.2133, 0.9413], ["Al", 0.5441, 0.2683, 0.7358], ["N", 0.1021, 0.0994, 0.8642], ["O", 0.4932, 0.2274, 0.6739], ["O", 0.3285, 0.6525, 0.8725], ["O", 0.1226, 0.3284, 0.815], ["Al", 0.0762, 0.9859, 0.7066], ["Al", 0.5351, 0.8719, 0.8247], ["O", 0.8012, 0.1379, 0.729], ["O", 0.5211, 0.5578, 0.9626], ["O", 0.1729, 0.9112, 0.8011], ["O", 0.1503, 0.3959, 0.8699], ["N", 0.7023, 0.3239, 0.7156], ["O", 0.8228, 0.1926, 0.6346], ["Al", 0.7563, 0.6346, 0.8841], ["O", 0.1306, 0.8626, 0.9623], ["Al", 0.8271, 0.0574, 0.8149], ["P", 0.1459, 0.0033, 0.9485], ["N", 0.0405, 0.5113, 0.9582], ["O", 0.6896, 0.1358, 0.9152], ["O", 0.3121, 0.3728, 0.7807], ["Al", 0.8357, 0.7782, 0.8371], ["Al", 0.3787, 0.289, 0.6902], ["O", 0.1943, 0.6345, 0.678], ["N", 0.1394, 0.9825, 0.9155], ["O", 0.8045, 0.5715, 0.7771], ["N", 0.1656, 0.5348, 0.9148], ["O", 0.7382, 0.4022, 0.8261], ["O", 0.7945, 0.1431, 0.9621], ["O", 0.9327, 0.1312, 0.7851], ["O", 0.6692, 0.6772, 0.6781], ["N", 0.8505, 0.9941, 0.9046], ["O", 0.9716, 0.469, 0.7174], ["N", 0.2029, 0.1392, 0.6821], ["Al", 0.2945, 0.9835, 0.9003], ["O", 0.1607, 0.109, 0.7735], ["Al", 0.9729, 0.3533, 0.6532], ["O", 0.449, 0.6815, 0.6797], ["O", 0.625, 0.6159, 0.755], ["N", 0.6629, 0.6537, 0.854], ["Al", 0.1476, 0.9642, 0.6553], ["O", 0.4905, 0.0821, 0.728], ["Al", 0.3786, 0.4454, 0.9382], ["O", 0.1085, 0.3115, 0.6365], ["P", 0.8592, 0.5138, 0.844], ["N", 0.216, 0.3977, 0.9582], ["O", 0.0091, 0.8511, 0.6792], ["P", 0.4285, 0.0928, 0.6565], ["Al", 0.999, 0.9644, 0.8905], ["O", 0.3545, 0.478, 0.903], ["O", 0.9082, 0.7996, 0.875], ["N", 0.721, 0.8121, 0.9613], ["O", 0.8299, 0.6544, 0.6363], ["N", 0.9996, 0.2591, 0.6865], ["Al", 0.656, 0.1433, 0.7119], ["O", 0.4065, 0.4645, 0.8433], ["O", 0.9773, 0.4766, 0.8437], ["Al", 0.0196, 0.3424, 0.8436], ["Al", 0.7277, 0.395, 0.7886], ["Al", 0.9231, 0.1053, 0.9373], ["O", 0.3737, 0.8684, 0.8146], ["O", 0.7992, 0.7793, 0.7973], ["Al", 0.4819, 0.4397, 0.7655], ["N", 0.3208, 0.8411, 0.9149], ["N", 0.2767, 0.1719, 0.8222], ["P", 0.8713, 0.1076, 0.7008], ["P", 0.2261, 0.0872, 0.8535], ["N", 0.9188, 0.0039, 0.7072], ["Al", 0.178, 0.6777, 0.9378], ["Al", 0.1194, 0.2554, 0.7785], ["P", 0.527, 0.6066, 0.6635], ["O", 0.7679, 0.5968, 0.966], ["N", 0.3287, 0.7337, 0.9618], ["Al", 0.8793, 0.2216, 0.7621], ["O", 0.581, 0.9221, 0.8624], ["P", 0.2506, 0.5144, 0.8889], ["O", 0.6796, 0.9354, 0.6356], ["Al", 0.292, 0.3522, 0.8189], ["P", 0.6587, 0.134, 0.9456], ["P", 0.099, 0.4221, 0.9411], ["P", 0.7122, 0.6369, 0.7828], ["Al", 0.3217, 0.9211, 0.727], ["O", 0.367, 0.7969, 0.7129], ["N", 0.5478, 0.0716, 0.6394], ["O", 0.4665, 0.3511, 0.9337], ["N", 0.7166, 0.0724, 0.6828], ["P", 0.3126, 0.908, 0.7906], ["N", 0.5781, 0.5333, 0.803], ["O", 0.4981, 0.7002, 0.8222], ["N", 0.609, 0.2488, 0.9576], ["N", 0.6938, 0.6633, 0.9181], ["P", 0.2421, 0.0773, 0.7946], ["O", 0.4353, 0.4496, 0.6711], ["Al", 0.1747, 0.6896, 0.6445], ["O", 0.9112, 0.6602, 0.8317], ["O", 0.841, 0.5801, 0.6967], ["P", 0.4366, 0.8477, 0.94], ["N", 0.5282, 0.9895, 0.9591], ["O", 0.4316, 0.332, 0.7263], ["O", 0.1345, 0.8199, 0.6337], ["O", 0.6597, 0.9957, 0.8039], ["O", 0.8016, 0.3018, 0.7765], ["O", 0.8079, 0.51, 0.875], ["O", 0.0598, 0.3156, 0.7495], ["O", 0.8512, 0.389, 0.6707], ["P", 0.6846, 0.6567, 0.9515], ["O", 0.9976, 0.2796, 0.9277], ["P", 0.5423, 0.5925, 0.8316], ["Al", 0.0827, 0.3997, 0.7168], ["O", 0.3805, 0.0744, 0.7841], ["Al", 0.7033, 0.8381, 0.9218], ["N", 0.5305, 0.6343, 0.6303], ["O", 0.1834, 0.9484, 0.727], ["O", 0.8658, 0.1762, 0.8466], ["O", 0.3314, 0.105, 0.6334], ["N", 0.0287, 0.0415, 0.9595], ["Al", 0.4443, 0.8168, 0.8869], ["Al", 0.842, 0.6995, 0.6716], ["Al", 0.7784, 0.0216, 0.8691], ["O", 0.0453, 0.5157, 0.6326], ["O", 0.0448, 0.033, 0.6364], ["O", 0.8276, 0.9391, 0.8407], ["N", 0.5332, 0.8186, 0.9192], ["O", 0.5625, 0.3309, 0.7704], ["N", 0.3043, 0.0114, 0.8624], ["N", 0.3113, 0.1259, 0.9605], ["Al", 0.0899, 0.1796, 0.6613], ["O", 0.4429, 0.132, 0.9147], ["O", 0.3012, 0.8388, 0.7629], ["P", 0.3193, 0.6624, 0.6967], ["P", 0.6872, 0.0624, 0.6492], ["P", 0.8391, 0.4426, 0.7004], ["O", 0.3358, 0.7545, 0.6291], ["O", 0.3236, 0.9659, 0.6734], ["O", 0.2628, 0.5286, 0.7148]]}, "definitions": "The barrier for holes is the channel's valence edge less the insulator's, and that for electrons is the insulator's conduction edge less the channel's. By our own rule, the glass's valence edge passes over one filled level for every 20 anions, which in oxides usually puts it 0.2 to 0.7 eV under the highest, and with nitrogen can put it further. Its conduction edge passes over up to as many empty levels that are spread over fewer than ten atoms.", "run_times": ["r²SCAN and HSE06 on the channel's crystal (4 atoms): 11 s on 16 vCPUs (Intel Xeon).", "melt, quench and vibrations of the glass with PET-MAD, 6 runs (119 atoms): 1,850 to 2,402 s each on 4 vCPUs (AMD EPYC).", "r²SCAN relaxation of the glass in the DFT code, with no result: 1,349 s on 16 vCPUs (Intel Xeon).", "r²SCAN relaxation of the glass in the DFT code, 5 runs (119 atoms): 199 to 255 s each on 16 vCPUs (AMD EPYC, Intel Xeon).", "levels of the glass in the DFT code, once with HSE06 and twice with dielectric-dependent PBE0, 5 runs (119 atoms): 127 to 495 s each on 16 vCPUs (AMD EPYC, Intel Xeon).", "melt and quench of the insulator on the channel with PET-MAD, 10 runs (303 atoms): 681 to 2,543 s each on 16 vCPUs (AMD EPYC, Intel Xeon).", "r²SCAN relaxation of the stack in the DFT code, 10 runs (393 atoms): 301 to 726 s each on 16 vCPUs (AMD EPYC, Intel Xeon)."]}